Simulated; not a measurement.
{"property": "capture of carriers at a defect's level", "host": "Hf₀.₅Zr₀.₅O₂ in hafnia's polar orthorhombic form, with Hf and Zr in alternate (001) planes", "formula": "HfZrO4", "space_group": "Pc", "defect": "C on a site of O next to Ga on a site of Hf", "symbol": "C_O–Ga_Hf", "level": "(+1/0)", "lies_on": "site 2 of O's 4 kinds (2 Hf and 1 Zr at a mean 2.11 Å in the crystal)", "method": "Every value is calculated by DFT, and not measured, in our plane-wave PAW DFT code. Each is under its method's name: the screened hybrid HSE06; DD-r²SCAN, which is r²SCAN with a share of 1/ε∞ = 0.205 of unscreened exact exchange; the middle-range hybrid HISS; or plain r²SCAN, whose gap is too narrow. The cell has 144 sites, on r²SCAN's lattice, with one mean-value k-point and smooth cutoffs centred on 510 eV (HSE06 and HISS) and 540 eV (DD-r²SCAN and r²SCAN). Each charge's start came from a search of many sites, shapes and spins in r²SCAN and HSE06, on an earlier build. HSE06 relaxed those starts. To find two states that a downhill path joins, one charge's structure is then given the other charge and relaxed. Each method relaxed both states at those spins, and followed each along the line through the minima, with closed shells kept unpolarised. Lower electronic states were searched for at both minima's structures, and not at the other points. The points take a looser SCF tolerance than the default, which moved a test's energy by under 0.2 meV. Where the carrier leaves its orbital on the defect, the difference of the two curves is extended as a straight line. Levels have Kumagai and Oba's correction (Phys. Rev. B 89, 195205), and count from that method's own band edges. The ions beyond the cell are added, as a second vibration that a point charge displaces, to the relaxation energies, Huang–Rhys factors, light, barriers and cross-sections. Cross-sections follow Alkauskas, Yan and Van de Walle (Phys. Rev. B 90, 075202), on each method's anharmonic curves. All take HSE06's electron–phonon coupling with the bands within 26 meV of the edge, uncorrected for the cell's charge, and a point charge's Sommerfeld factor at HSE06's harmonic mean mass. That analysis is by our own code. There is no spin–orbit coupling, dispersion term, vibrational entropy or narrowing of the gap by vibrations.", "lab_check": {"result": "This kind missed most of the marks that were set before it was compared with measurements. Only its levels passed. The figures are HSE06's, mostly for Si, Ge and GaN, and no gate oxide or silicon nitride was checked.", "levels": "Passed in HSE06 and DD-r²SCAN, and missed in the other two. 55 of 57 were found, and missed by 0.13 eV on average (10% of the gap), and by up to 0.67. DD-r²SCAN's missed by 0.13, HISS's by 0.18 and r²SCAN's by 0.28. Differences within a host missed by 0.14 eV, which is 90% of their mean size, though those over 0.2 eV had the right sign in 93% of pairs. The only three in oxides (Ga₂O₃ and ZnO) were all about 0.4 eV too shallow (34 to 71% of their depth). HSE06's gaps of GaN and AlN are 8% too narrow, and the other hybrids' 5 to 16% too wide. Oxides' gaps may be further off.", "relaxation_energies": "Missed. 20 were too large by 0.17 eV on average (53% of the measured mean), as an offset and not a factor, and the other hybrids' were larger still. In GaN about 0.07 eV of that comes from how the measured ones are defined. Changes within a host were good to 28%, and those over 0.1 eV had the right sign in 96% of pairs. Ten phonon energies were 37% too low, largely as they leave out the ions beyond the cell.", "light": "Missed. All 16 energies were too low, by 0.45 eV on average (17%; DD-r²SCAN's missed by 12% and HISS's by 11%) and by up to 1.3 in ZnO, though changes over 0.2 eV within a host all had the right sign. Ten widths in GaN were within 11% on average, but their order was unreliable.", "cross_sections": "Missed badly. 30 of 44 got a value. The 16 that release under three times their relaxation energy were off by a median factor of 10, and by up to 10⁵. The other 14 were off by a median factor of about 6,000, and by up to 10¹⁰ or more, nearly all too low, as were all 7 at attractive centres.", "barriers": "Missed. The cross-sections' own had a value for only 11, which missed by 0.02 eV on average, or as much as their size. Of the 16 classical barriers on the curves, 8 were under 0.1 eV, and the rest were 0.12 to 2.3 eV. So a high barrier or a small cross-section here doesn't show that the real capture is slow."}, "known_error": "A random sample, of 69 levels of 25 defects, was repeated in HSE06 in a cell about twice as large, at one k-point. In gaps over 2 eV the levels moved by 0.3% of the gap on average, the relaxation energies by 1.5% of their mean and the barriers by 5% of theirs. In narrower gaps those were 1.3%, 7% and 27%, the last mostly in a few cases. Cross-sections typically moved under twofold, but at worst by over 10⁵ (in Ge). By the later, fuller set of those repeats, about one in nine distances between the minima, and one in seven Huang–Rhys factors, moved by 10% or more. Searching 26 crossings in all coordinates changed their barriers by about 20% of their mean, and lowered 5 by over 0.1 eV. In a small cell, VASP's HSE06 repeated 172 sums of the two relaxation energies to 0.3% of their mean in the wider gaps, and to 0.5% in the narrower. In one more it ended in another electronic state, and was 55% higher. A barrier that rests on an extended curve is rough. Searching 61 defects again, with three times the random moves, found a lower state at 7 of their 183 stable charges (4%).", "definitions": "Q is the mass-weighted distance along the straight line from the higher charge's minimum (x = 0) to the lower's (x = 1). A charge's relaxation energy is its energy at the other's structure above its own minimum. Its phonon energy is from the cell's curvature along Q about that minimum, and its Huang–Rhys factor counts the phonons in its relaxation. A barrier on the curves is the least classical energy at which the two states meet, with the carrier at its band's edge. Tunnelling or a crossing off the line can make a real activation energy far lower, and a repulsive centre's field adds to it. Marcus's is (released − λ)²/4λ, for the mean relaxation energy λ, where the two are within twofold. A capture is inverted if it releases more than the final charge's relaxation energy. Light's energies are vertical ones, between the level and that band's edge. They're given where they lie in the gap and both charges keep the carrier on the defect, and don't show that it glows. A width is at half height, for a Gaussian. It takes one vibration along the line for all those in the cell, and so is narrower than they would give wherever soft and stiff ones both take part. A cross-section is for direct capture by many phonons alone, into one final structure, and is the coefficient over √(3kT/m), with the density-of-states mass. It leaves out capture through excited or hydrogen-like states, other vibrations, Auger capture and light, so a real one can be far larger. The carrier is taken to be in its band, though many oxides trap holes by themselves. A host's atom between the sites, with an empty site beside it, has sometimes just swung aside by about 1 Å, with its bonds whole. A small v is a vacancy.", "notes_with_values_in_HSE06_unless_they_name_another_method": ["In this host HSE06 traps a hole with no defect, about 0.35 eV from its band's edge. So a defect binds one only by as much as its level is deeper than that.", "Some of these results are doubtful; see the notes after them."], "band_gap_eV": {"HSE06": 5.62, "DD-r²SCAN": 6.33, "HISS": 6.49, "r²SCAN": 4.47}, "level_above_valence_band_eV": {"HSE06": 3.06, "DD-r²SCAN": 3.3, "HISS": 3.6, "r²SCAN": 2.21}, "distance_between_the_minima_u½Å": {"HSE06": 2.72, "DD-r²SCAN": 2.64, "HISS": 2.46, "r²SCAN": 3.35}, "longest_move_of_an_atom_Å": {"HSE06": 0.18, "DD-r²SCAN": 0.18, "HISS": 0.16, "r²SCAN": 0.25}, "part_of_each_relaxation_energy_from_ions_beyond_the_cell_eV": 0.29, "states": [{"charge": 1, "net_spin_μB": 0, "structure_in_HSE06": "One C lies between the sites, with 1 O at 1.30 Å, 1 Ga at 1.96 Å and 1 Zr at 2.40 Å. One Ga lies 0.53 Å from a 7-fold site of Hf, with 3 O at 1.82 to 1.96 Å and 1 C at 1.96 Å. A 3-fold site of O is empty, 1.28 Å from the C and 2.35 Å from the Ga. Those two atoms are 1.96 Å apart.", "relaxation_energy_eV": {"HSE06": 1.19, "DD-r²SCAN": 1.23, "HISS": 1.27, "r²SCAN": 1.13}, "phonon_energy_meV": {"HSE06": 34, "DD-r²SCAN": 35, "HISS": 39, "r²SCAN": 27}, "Huang_Rhys_factor": {"HSE06": 31.0, "DD-r²SCAN": 30.0, "HISS": 29.0, "r²SCAN": 35.0}}, {"charge": 0, "net_spin_μB": 1, "structure_in_HSE06": "One C lies between the sites, with 1 O at 1.43 Å, 1 Ga at 1.90 Å and 1 Zr at 2.31 Å. One Ga lies 0.57 Å from a 7-fold site of Hf, with 3 O at 1.83 to 1.97 Å and 1 C at 1.90 Å. A 3-fold site of O is empty, 1.11 Å from the C and 2.28 Å from the Ga. Those two atoms are 1.90 Å apart.", "relaxation_energy_eV": {"HSE06": 1.16, "DD-r²SCAN": 1.2, "HISS": 1.23, "r²SCAN": 1.14}, "phonon_energy_meV": {"HSE06": 31, "DD-r²SCAN": 32, "HISS": 35, "r²SCAN": 24}, "Huang_Rhys_factor": {"HSE06": 32.0, "DD-r²SCAN": 32.0, "HISS": 30.0, "r²SCAN": 38.0}}], "electron_capture": {"reaction": "C_O–Ga_Hf(+1) + e⁻ → C_O–Ga_Hf(0)", "centre": "attractive", "energy_released_eV": {"HSE06": 2.56, "DD-r²SCAN": 3.03, "HISS": 2.89, "r²SCAN": 2.26}, "barrier_rests_on_an_extended_curve_in": "r²SCAN", "Marcus's_barrier_eV": {"HSE06": 0.41, "DD-r²SCAN": 0.68, "HISS": 0.54, "r²SCAN": 0.28}, "emitted_light_eV": {"HSE06": 1.4, "DD-r²SCAN": 1.83, "HISS": 1.66, "r²SCAN": 1.12}, "its_width_at_0_K_eV": {"HSE06": 0.53, "DD-r²SCAN": 0.54, "HISS": 0.56, "r²SCAN": 0.5}, "absorbed_light_that_frees_the_carrier_eV": {"HSE06": 3.75, "DD-r²SCAN": 4.26, "HISS": 4.16, "r²SCAN": 3.39}, "doubts_on_the_cross_section": "An attractive centre often captures much faster through its hydrogen-like states.", "direct_multiphonon_cross_section_at_300_K_cm²": {"HSE06": 1.4e-18, "DD-r²SCAN": 2.6e-21, "HISS": 5.9e-20, "r²SCAN": 5.5e-17}, "its_range_among_the_hybrids_in_decades": 2.7, "in_HSE06": {"coupling_eV_per_u½Å": 0.019, "coupling_taken_at": "C_O–Ga_Hf(0)", "Sommerfeld_factor_at_300_K": 9.2, "coefficient_at_300_K_cm³_per_s": 1.2e-11, "cross_section_cm²": {"150 K": 4.1e-19, "450 K": 6.2e-18}, "its_activation_energy_near_300_K_eV": 0.08}}, "hole_capture": {"reaction": "C_O–Ga_Hf(0) + h⁺ → C_O–Ga_Hf(+1)", "centre": "neutral", "energy_released_eV": {"HSE06": 3.06, "DD-r²SCAN": 3.3, "HISS": 3.6, "r²SCAN": 2.21}, "Marcus's_barrier_eV": {"HSE06": 0.75, "DD-r²SCAN": 0.89, "HISS": 1.11, "r²SCAN": 0.25}, "emitted_light_eV": {"HSE06": 1.86, "DD-r²SCAN": 2.07, "HISS": 2.33, "r²SCAN": 1.08}, "its_width_at_0_K_eV": {"HSE06": 0.53, "DD-r²SCAN": 0.54, "HISS": 0.57, "r²SCAN": 0.48}, "absorbed_light_that_frees_the_carrier_eV": {"HSE06": 4.22, "DD-r²SCAN": 4.5, "HISS": 4.83, "r²SCAN": 3.35}, "direct_multiphonon_cross_section_at_300_K_cm²": {"HSE06": 1.4e-24, "DD-r²SCAN": "under 1e-24", "HISS": "under 1e-24", "r²SCAN": 6e-20}, "in_HSE06": {"coupling_eV_per_u½Å": 0.0014, "coupling_taken_at": "C_O–Ga_Hf(+1)", "Sommerfeld_factor_at_300_K": 1.0, "coefficient_at_300_K_cm³_per_s": 1e-17, "cross_section_cm²": {"150 K": "under 1e-24", "450 K": 2.4e-23}}}, "agreement_between_methods": {"the_level_lies": {"in the gap's upper half": "HSE06, DD-r²SCAN and HISS", "in the gap's lower half": "r²SCAN"}, "the_lower_barrier_on_the_curves_is": {"the electron's": "HSE06, DD-r²SCAN and HISS", "neither, within 0.05 eV or both too high": "r²SCAN"}, "the_electron's_capture_is": {"inverted": "HSE06, DD-r²SCAN, HISS and r²SCAN"}, "the_hole's_capture_is": {"inverted": "HSE06, DD-r²SCAN, HISS and r²SCAN"}, "range_of_λ_among_the_hybrids_as_percent_of_its_mean": 6}, "atoms_in_HSE06": {"orbital_that_takes_the_carrier": "By Löwdin's projections at x = 0.5 and one k-point, which can make like atoms differ, it has 65% on C1 (mostly p) and 10% on O1 (mostly p), and 1% on the half of the atoms that is furthest from the defect.", "bonds_and_near_distances_that_change_most_Å_from_+1_to_0": ["Zr1–O1 2.964 → 2.825", "O1–C1 1.295 → 1.430", "Zr2–O1 2.360 → 2.235", "Zr1–C1 2.399 → 2.310", "Zr2–O12 2.163 → 2.236", "Hf2–O11 2.101 → 2.169"], "columns": "atom | place at x = 0, in Å from the defect's middle | move to x = 1, in Å | moments at x = 0 and 1, in μB | Bader charges likewise", "nearest_atoms": ["C1 | 0.52 0.30 -0.50 | -0.15 0.07 0.05 | 0.00 0.61 | 0.20 -0.40", "Ga1 | 0.15 -1.07 0.85 | -0.01 0.13 0.07 | 0.00 0.05 | 1.79 1.75", "O1 | 1.81 0.32 -0.48 | -0.02 0.03 -0.10 | 0.00 0.09 | -1.33 -1.28", "O2 | -1.20 -1.97 1.67 | 0.00 0.02 -0.01 | 0.00 0.00 | -1.36 -1.36", "O3 | 1.45 -2.27 1.63 | 0.00 0.04 -0.01 | 0.00 0.00 | -1.38 -1.38", "O4 | 0.76 0.08 2.31 | -0.02 -0.04 0.17 | 0.00 0.01 | -1.35 -1.36", "Zr1 | -0.02 1.80 -2.29 | 0.02 -0.04 0.04 | 0.00 0.03 | 2.67 2.65", "O5 | -1.35 2.90 -0.88 | -0.01 0.06 0.00 | 0.00 0.01 | -1.41 -1.41", "Hf1 | -2.55 1.85 0.45 | 0.04 -0.01 -0.02 | 0.00 0.01 | 2.75 2.75", "O6 | 0.81 0.07 -2.96 | 0.04 0.05 -0.13 | 0.00 0.03 | -1.33 -1.35", "O7 | 1.41 -2.32 -0.98 | 0.01 -0.04 -0.02 | 0.00 0.01 | -1.37 -1.36", "O8 | -1.46 -2.02 -0.96 | -0.04 -0.05 -0.03 | 0.00 0.01 | -1.35 -1.34", "O9 | -3.18 0.12 -0.37 | 0.01 -0.01 0.01 | 0.00 0.00 | -1.38 -1.39", "O10 | -1.81 0.74 2.06 | -0.01 0.01 0.04 | 0.00 0.01 | -1.38 -1.39", "Zr2 | 2.56 -1.01 -2.29 | -0.06 0.04 0.05 | 0.00 0.02 | 2.73 2.75", "Hf2 | 2.95 1.94 0.40 | -0.06 -0.06 -0.03 | 0.00 0.02 | 2.77 2.77", "O11 | 4.12 3.18 1.62 | -0.01 -0.01 0.00 | 0.00 0.00 | -1.38 -1.39", "O12 | 4.12 -1.92 -3.48 | 0.00 0.01 0.01 | 0.00 0.00 | -1.38 -1.39"]}, "curves_in_HSE06": {"columns": "x | Q in u½Å | the cell's energy in eV above its own minimum, of C_O–Ga_Hf(+1) | of C_O–Ga_Hf(0). Brackets mark a point that the curve leaves out, as one charge's electrons are changing their state there or before it, and a dash one that wasn't obtained.", "points": ["-1.55 | -4.22 | 2.595 | –", "-1.15 | -3.12 | 1.404 | (3.795)", "-0.76 | -2.07 | 0.608 | 2.737", "-0.38 | -1.04 | 0.149 | 1.690", "0.00 | 0.00 | 0.000 | 0.876", "0.25 | 0.68 | 0.061 | 0.487", "0.50 | 1.36 | 0.239 | 0.214", "0.75 | 2.04 | 0.524 | 0.053", "1.00 | 2.72 | 0.907 | 0.000", "1.41 | 3.83 | 1.717 | 0.133", "1.87 | 5.08 | 2.870 | 0.589", "2.35 | 6.40 | 4.290 | 1.390", "2.87 | 7.80 | 5.977 | 2.592"]}, "host_crystal": {"primitive_cell_Å": ["0.0000 5.0511 0.0000", "-0.0077 0.0000 5.0781", "5.2654 0.0000 -0.0080"], "supercell_matrix": [[-2, 1, -1], [1, -2, -1], [-1, -2, 1]], "nearest_image_Å": 12.5, "means_over_directions_in_r²SCAN": {"optical_permittivity": 4.88, "static_permittivity": 23.6, "mean_longitudinal_optical_phonon_meV": 83}, "masses_of_one_band_and_valley_in_HSE06": {"electron": {"density_of_states": 1.8, "harmonic_mean": 1.8}, "hole": {"density_of_states": 2.5, "harmonic_mean": 1.7}}}, "notes_on_the_results": {"notes_with_values_in_HSE06_unless_they_name_another_method": ["This C_O–Ga_Hf(+1) lies 0.54 eV above the lowest that was found at that charge, which lies on site 4 of O's 4 kinds (2 Hf and 2 Zr at a mean 2.19 Å in the crystal). The level between the two charges' lowest states, which needs a change of site, is at 3.60 eV from the valence band's edge.", "In C_O–Ga_Hf(+1), C has left its site.", "In C_O–Ga_Hf(0), C has left its site.", "C_O–Ga_Hf(0) is never the lowest charge (a negative U), by at least 0.02 eV: +1 and -3 are equal at 3.58 eV from the valence band's edge, though their lowest states and its own aren't all on one kind of site."]}, "run_times": ["HSE06 relaxation and search for lower electronic states in our DFT code, 4 runs (144 atoms): 32 to 45 s each on one H100.", "HSE06 in our DFT code: both charges' relaxations, the points of both curves, and the searches for lower electronic states (144 atoms): 204 s on one H100.", "HSE06 relaxation of the perfect supercell, and band edges in the primitive cell, in our DFT code (144 atoms): 24 s on one H200.", "HSE06 electron–phonon couplings with the band edges in our DFT code (144 atoms): 142 s on one H100.", "DD-r²SCAN in our DFT code: both charges' relaxations, the points of both curves, and the searches for lower electronic states (144 atoms): 354 s on one H100.", "DD-r²SCAN relaxation of the perfect supercell, and band edges in the primitive cell, in our DFT code (144 atoms): 24 s on one H200.", "HISS in our DFT code: both charges' relaxations, the points of both curves, and the searches for lower electronic states (144 atoms): 336 s on one H100.", "HISS relaxation of the perfect supercell, and band edges in the primitive cell, in our DFT code (144 atoms): 34 s on one H200.", "r²SCAN in our DFT code: both charges' relaxations, the points of both curves, and the searches for lower electronic states (144 atoms): 1,355 s on 32 vCPUs (Intel Xeon 6975P-C).", "r²SCAN relaxation of the perfect supercell, and band edges in the primitive cell, in our DFT code (144 atoms): 17 s on 32 vCPUs (AMD EPYC)."]}